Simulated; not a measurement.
{"formula": "Y5GaS4", "space_group": "I4/m", "property": "Bader charges", "method": {"name": "r²SCAN, with Bader's analysis of the density", "program": "our DFT code", "known_error": "In our tests on over 100 crystals, our DFT code's and VASP's mean charges of an element differed by 0.01 e in the median, and by about 0.3 e at most, in perchlorates, where our DFT code's match a calculation with all the electrons."}, "notes": ["Sites are numbered by element in the order of the structure's list, and are given only where an element's atoms differ by 0.05 e or more.", "A Bader charge is not an oxidation state: in a salt it's usually smaller, and in an alloy it also counts how the atoms share the space.", "Our own script averages the atoms' charges, and gives any maximum of the density on a bond between two like atoms of a non-metal or metalloid to those atoms.", "Electrons between the atoms, as in an electride, count as an atom's unless the density has a maximum there."], "structure": {"cell": {"a": 8.891, "c": 5.604}, "sites": [["Y", "2a", 0, 0, 0], ["Y", "8h", 0.2008, 0.4002, 0], ["Ga", "2b", 0, 0, 0.5], ["S", "8h", 0.0995, 0.6975, 0]], "relaxed_in": "r²SCAN", "starting_structure": "a calculated one from the Alexandria database"}, "values": {"mean_charges_e": {"Y": 1.74, "Ga": -2.13, "S": -1.64}, "charges_of_unlike_sites_e": {"Y1": 1.68, "Y2": 1.75}, "mean_basin_volumes_Å3": {"Y": 15.6, "Ga": 32.5, "S": 27.7}}, "ground_state": {"method": "r²SCAN", "program": "our DFT code", "energy_above_hull_meV_per_atom": 0, "magnetic_order": "none"}, "run_times": {"this_property": ["Our DFT code, r²SCAN single point with Bader charges (10 atoms, 384 k-points): 19 s on 4 vCPUs (AMD EPYC)."]}}